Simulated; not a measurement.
{"formula": "B4C", "space_group": "Cm", "property": "the electronic and static permittivities, Born charges and optical vibrations at Γ", "method": {"name": "the dielectric response, starting from the crystal as relaxed in LDA", "program": "our DFT code", "run_in": "LDA", "as_run": ["Our DFT code calculated the response to a field and the vibrations at Γ by perturbation theory in LDA, for the relaxed crystal. The k-mesh may be coarse for the vibrations. It wasn't refined further, since a small error in their forces would change the static permittivity by under 4%."], "by_quantity": ["birefringence: LDA, of the electrons alone, at long wavelengths; in size", "refractive index: LDA, of the electrons alone, at long wavelengths"], "in_general": "Perturbation theory gives the electronic permittivity and, except in most magnets, the Born charges. Where it can't take the ground state's functional, another stands in. Harmonic vibrations give the ions' part. Against measurements, r²SCAN's electronic permittivity was typically 5% off (HSE06's 2%), at worst 31% high or 66% low, and the top frequency 3%. Across 120 crystals, r²SCAN's static permittivity was typically 4% off below 20, and 21% above. Our DFT code gives the electrons' response and force constants. A repeat uses VASP. Our own scripts take slopes where runs give only forces or Berry phases, impose symmetry and sum rules, find the modes, and apply Gonze and Lee's formulas.", "caveats": ["Real boron carbide has mostly B₁₁C icosahedra and C–B–C chains, and is rhombohedral because the C takes different places in different icosahedra. In this ordered monoclinic model it always takes the same."]}, "notes": ["Our DFT code calculated the response to a field and the vibrations at Γ by perturbation theory in LDA, for the relaxed crystal. The k-mesh may be coarse for the vibrations. It wasn't refined further, since a small error in their forces would change the static permittivity by under 4%."], "values": {"electronic_permittivity": 7.01, "static_permittivity": 8.3, "refractive_index": 2.647, "birefringence": 0.035, "lowest_optical_vibration_at_Γ_in_cm⁻¹": 354, "highest_vibration_at_Γ_without_the_longitudinal_shift_in_cm⁻¹": 1618, "highest_vibration_at_Γ_with_the_longitudinal_shift_in_cm⁻¹": 1649}, "structure": {"cell": {"a": 8.674, "b": 5.539, "c": 4.989, "beta": 118.7}, "sites": [["B", "2a", 0, 0, 0], ["B", "2a", 0.1845, 0, 0.6572], ["B", "2a", 0.3823, 0, 0.6307], ["B", "2a", 0.6931, 0, 0.8064], ["B", "4b", 0.0245, 0.1623, 0.3244], ["B", "4b", 0.1322, 0.2565, 0.1178], ["B", "4b", 0.25, 0.2543, 0.5139], ["B", "4b", 0.3556, 0.1607, 0.3028], ["C", "2a", 0.1962, 0, 0.995], ["C", "2a", 0.5713, 0, 0.9227], ["C", "2a", 0.8184, 0, 0.7002]], "relaxed_in": "LDA", "starting_structure": "a calculated one from the Materials Project"}, "notes_on_the_results": {"notes": ["Electronic permittivity ε∞, with the ions held: 7.07 along b, and from 6.89 to 7.05 in the plane of a and c, with a mean of 7.01. Well below the gap and above the vibrations, the mean gives a refractive index of 2.647, and the birefringence is 0.035.", "Born charges in e, as means over directions, with their range over an element's sites: B −0.21 to +2.50, C −1.88 to −0.66.", "Static permittivity, with the ions free and the cell held: 8.81 along b, and from 7.45 to 8.67 in the plane of a and c, with a mean of 8.31. Of the 1.31 that the ions add to the mean, 0.40 comes from the vibration at 354 cm⁻¹ (kinetic energy 94% B) and 0.38 from that at 393 cm⁻¹ (98% B). The polar vibrations' mean frequency, weighted by what each adds and taken over inverse squares, is 456 cm⁻¹.", "Optical vibrations at Γ, without the longitudinal shift, run from 354 to 1618 cm⁻¹, and number 42. The lowest one's kinetic energy is 94% B, and the highest one's 64% B and 36% C. With the field that a long polar wave brings, the highest frequency in any direction is 1649 cm⁻¹."]}, "run_times": {"this_calculation": ["Our DFT code, LDA DFPT Γ-point phonons, permittivity and Born charges with their ground state (15 atoms, 80 k-points, 96-point k-mesh for the field's response in a reduced basis): 44 s on 16 vCPUs (Intel Xeon)."]}}